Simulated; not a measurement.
{"step": "CO* → C* + O*", "face": "θ-CuAl₂(001)", "about": "Part of a network of reactions for the thermal atomic layer deposition of CuAl2 on itself. The slab was cut from the crystal at rev-vdW-DF2's lattice (a = 6.044, c = 4.870 Å), and is 7.1 Å thick, with its lowest 55% of atoms held and Al outermost. In rev-vdW-DF2 it had the lowest surface energy of 29 endings of 9 low-index faces that aren't polar, each in its smallest cell, at chemical potentials midway between those of the film's equilibria with its two neighbouring solids. In rev-vdW-DF2's tests of this slab with Cl, CO and an adatom, a finer k-mesh than the energies' moved an energy of adsorption by up to 0.07 eV (5.8%), a wider cell (where the site was the same) by 0.02 eV (1.8%), and more held layers by 0.10 eV (8.0%), where the percentages are of those energies' mean size. The film is taken to be this form of the crystal, though it may grow in another, or be amorphous.", "method": "Plane-wave PAW DFT in our DFT code. rev-vdW-DF2 made the structures and vibrations, from starts that learned potentials proposed, and r²SCAN+rVV10, optB88-vdW and RPBE are single points on those structures. optB88-vdW is close kin to rev-vdW-DF2, so their agreement shows little, and RPBE has no dispersion, so it binds large fragments too weakly. A star marks what is adsorbed. Each fragment is alone in its cell on a clean face, where a film that grows is crowded and rough. Energies are electronic, with no zero-point energy unless they say so. The slab is Al64Cu24, with its lowest 48 atoms held, in a cell of 1.46 nm² by 22.5 Å, with a dipole correction. Its k-mesh is 3×3 for structures and 3×3 for energies, which are extrapolated from a Gaussian smearing of 0.2 eV. Each energy had a search for lower electronic states. rev-vdW-DF2's also tested for a magnet, and the other methods have spin only where it found one. Wavenumbers are with the slab held still, so by the reduced mass the stretch of a bond to one of its atoms is too low, by up to about half where that atom is much the lighter. Reactants and products are each at their lowest found, and apart, from runs that aren't among those timed here. Free molecules and solids were relaxed in rev-vdW-DF2 too, in cells and meshes of their own, and each method has one cutoff for them and the slab. Atoms count as bonded within 1.22 times the sum of their covalent radii plus 0.1 Å, and hollows of different stacking aren't told apart.", "search": "The learned potential PET-MAD began 18 scans and 40 guesses with the bonds half made, and refined the lowest, which it also tried at 24 other places. Another learned potential climbed from 32 copies of the lowest tops. DFT tried 3 of the lowest paths, and a lower one may exist. Moves between sites and conformers are taken to be faster than the step. One calculator jumped between all these structures, which is the likely cause of any warning on its trajectory's energy.", "known_errors": ["Against 15 barriers of small molecules on Ru, Rh, Ir and NiAl, derived from measurements (three are those of functionals that match molecular beams, one of them RPBE), the mean absolute error was 0.41 eV (46% of the mean size) in rev-vdW-DF2, 0.50 (55%) in r²SCAN+rVV10, 0.35 (39%) in optB88-vdW and 0.16 (18%) in RPBE. On average rev-vdW-DF2 put the 7 from the gas 0.56 eV (77%) too low, the 5 splittings on the surface 0.29 eV (31%) too low and the 3 recombinations 0.28 eV (22%) too high. In rev-vdW-DF2, 29 differences between them of over 0.2 eV (0.87 on average) were 58% off, and 86% had the right sign. So rev-vdW-DF2 missed our pass mark (0.2 eV and 25%, with differences under 50% off and 85% right in sign). RPBE met it. Trends between faces are barely tested. No measured case had a halogen, a precursor or a large ligand, or was on Mo or a silicide.", "A random 162 steps were searched again on PET-MAD alone, about three times as hard and from another seed. In rev-vdW-DF2 its top was over 0.1 eV lower (about 14% of a typical barrier) in 24, and that much higher in 11. Only 10 of the lower ones were converged saddles that lead to the products, and those were at most 0.5 eV lower.", "As a test of the program alone, VASP made r²SCAN+rVV10 single points on the same structures for 1099 steps of smaller fragments without spin. Its barriers differed from our DFT code's by a mean 0.004 eV (0.6% of their mean size), and by at most 0.03."], "outcome": "The top is a saddle that was converged on DFT's forces, with a negative curvature along its mode. DFT relaxations from its two sides gave the structures before and after it. Those could stop at 0.05 eV/Å, so either may be a shelf and no true minimum.", "top_above_the_reactants_eV": {"rev-vdW-DF2": 0.38, "r²SCAN+rVV10": 0.15, "optB88-vdW": 0.37, "RPBE": 0.49, "range": "0.34 eV, 98% of their mean size (0.23 eV without RPBE)"}, "top_above_the_free_molecule_eV": {"rev-vdW-DF2": -0.44, "r²SCAN+rVV10": -0.65, "optB88-vdW": -0.5, "RPBE": 0.28, "range": "0.93 eV, 199% of their mean size (0.21 eV without RPBE)", "signs": "differ, but only by RPBE's"}, "reaction_energy_eV": {"rev-vdW-DF2": -2.1, "r²SCAN+rVV10": -2.29, "optB88-vdW": -2.22, "RPBE": -2.15, "range": "0.19 eV, 9% of their mean size (0.19 eV without RPBE)", "signs": "agree"}, "rates": {"about": "By transition-state theory, at kT/h over the highest in free energy of the top and the two sides, with no tunnelling, diffusion or count of equivalent paths. Where two fragments meet, a constant is per site, and is to be multiplied by both coverages. The adsorbate's atoms vibrate harmonically on a rigid slab, with imaginary modes and those under 50 cm⁻¹ raised to that, which understates the entropy of what is loosely bound.", "°C": [200, 300, 400], "forward": {"rev-vdW-DF2_zero_point_change_to_the_top_eV": -0.04, "rev-vdW-DF2_prefactor_over_the_top_at_300_°C_per_s": "8.5e+12", "log10_rate_constant_per_s": {"rev-vdW-DF2": [9.3, 9.9, 10.4], "r²SCAN+rVV10": [11.7, 12.0, 12.2], "optB88-vdW": [9.4, 10.0, 10.5], "RPBE": [8.0, 8.9, 9.5], "range": [3.7, 3.1, 2.7], "range_without_RPBE": [2.4, 2.1, 1.8]}}, "backward": {"rev-vdW-DF2_zero_point_change_to_the_top_eV": -0.03, "rev-vdW-DF2_prefactor_over_the_top_at_300_°C_per_s": "9.9e+12", "log10_rate_constant_per_s": {"rev-vdW-DF2": [-13.1, -8.5, -5.3], "r²SCAN+rVV10": [-12.7, -8.1, -5.0], "optB88-vdW": [-14.3, -9.5, -6.1], "RPBE": [-14.9, -10.0, -6.5], "range": [2.2, 1.9, 1.5], "range_without_RPBE": [1.6, 1.4, 1.1]}}, "from_the_gas": {"about": "Of an ideal gas that is trapped at every collision, and then either leaves or takes this step, on 15 sites a nm².", "collisions_per_site_and_s_at_10_Pa": [15000.0, 14000.0, 13000.0], "log10_chance_per_collision": {"rev-vdW-DF2": [-0.1, -0.3, -0.6], "r²SCAN+rVV10": [0.0, 0.0, 0.0], "optB88-vdW": [0.0, -0.1, -0.3], "RPBE": [-6.9, -6.3, -5.9], "range": [6.9, 6.3, 5.9], "range_without_RPBE": [0.1, 0.3, 0.6]}}}, "in_rev-vdW-DF2": {"apart": {"CO*": "C to 3 Al and 1 Cu; O to 2 Al", "C*": "C to 4 Al and 1 Cu", "O*": "O to 3 Al"}, "along_the_path": {"before": {"eV_against_the_top_on_the_structures_mesh": -0.13, "parting_C1–O2_Å": 1.54, "bonded": "C to 4 Al and 2 Cu; O to 2 Al"}, "top": {"eV_against_the_top_on_the_structures_mesh": 0.0, "parting_C1–O2_Å": 1.87, "bonded": "C to 4 Al and 2 Cu; O to 2 Al"}, "after": {"eV_against_the_top_on_the_structures_mesh": -2.44, "parting_C1–O2_Å": 2.79, "bonded": "C to 4 Al and 2 Cu; O to 3 Al"}}, "at_the_top": {"bonds_to_the_slab_Å": {"C1–Al(s)": [1.97, 2.05, 2.34, 2.34], "C1–Cu(s)": [2.18, 2.18], "O2–Al(s)": [1.8, 1.8]}, "bader_charge_e": -3.04, "bader_charges_e": {"C1": -1.64, "O2": -1.4}, "work_function_eV": {"clean": 4.06, "with_it": 4.07}, "d_band_centre_of_the_bonded_atoms_when_clean_eV": -3.8, "largest_move_of_a_slab_atom_Å": 0.64, "wavenumbers_cm-1": "315i 292 293 418 563 569", "structure_Å": "C1 0.00 0.00 -0.36; O2 0.94 0.94 0.95; Al(s) 0.30 0.30 -2.37; Cu(s) 1.08 -1.81 -0.91; Cu(s) -1.81 1.08 -0.91; Al(s) 2.29 0.13 0.09; Al(s) -1.34 -1.34 0.15; Al(s) 0.13 2.29 0.09"}}, "notes": ["No barrier was sought between the gas and its adsorbed state."], "run_times": ["a search for a fragment's poses with the learned potential PET-MAD (90 atoms): 152 s on 16 vCPUs (AMD EPYC).", "a search for a step's saddles with the learned potential PET-MAD (90 atoms): 742 s on 16 vCPUs (AMD EPYC).", "rev-vdW-DF2 search for a saddle and its ends in our DFT code, with the learned potential PET-MAD choosing the steps, 2 runs (90 atoms): 449 to 1,798 s each on 16 vCPUs (AMD EPYC).", "rev-vdW-DF2 relaxation of a slab in our DFT code (88 atoms): 45 s on 16 vCPUs (AMD EPYC).", "rev-vdW-DF2 single point on a slab in our DFT code, with a search for lower electronic states, 3 runs (88 to 90 atoms): 23 to 338 s each on 16 vCPUs (AMD EPYC).", "r²SCAN+rVV10 single point on a slab in our DFT code, with a search for lower electronic states, 2 runs (88 to 90 atoms): 96 to 154 s each on 16 vCPUs (AMD EPYC).", "optB88-vdW single point on a slab in our DFT code, with a search for lower electronic states, 2 runs (88 to 90 atoms): 29 to 60 s each on 16 vCPUs (AMD EPYC).", "RPBE single point on a slab in our DFT code, with a search for lower electronic states, 2 runs (88 to 90 atoms): 28 to 37 s each on 16 vCPUs (AMD EPYC).", "searches for saddles and their ends with a learned potential, and not DFT (90 atoms): 18 s on one shared H100.", "rev-vdW-DF2 force constants of an adsorbate by finite differences in our DFT code (90 atoms): 277 s on 16 vCPUs (AMD EPYC)."]}